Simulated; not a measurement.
{"formula": "YbCuW2O8", "space_group": "P2/c", "property": "optical response and colour of a metal", "method": {"name": "r²SCAN", "program": "dft", "known_error": "In our tests on 21 metals, its reflectance near 633 nm missed the measured one by 4 percentage points in the median, but by 19 to 28 in copper, TiN and AuAl₂, and in an earlier test by 38 in VN."}, "notes": ["The spectrum is that of independent particles, without local fields or spin–orbit coupling. The free electrons' damping isn't calculated, but taken as 0.1 eV. The transitions between bands are smeared by 0.1 eV, and their lifetimes, which would smooth peaks and dips, are left out.", "A reflectance is a flat surface's at normal incidence, and the colour is that of its mirror reflection in daylight. They and ε are means over polarisations. The film is free-standing and has that mean ε, and the sunlight is AM1.5G. The sphere is far smaller than the wavelength, and a value for a range is a mean over photon energy.", "These are the figures of the magnetic order that is given, and can change much with that order. The plasma energy and colour can be far off if the moments are false. Correlation, which makes the electrons of a narrow f band heavier, is left out, so the real plasma energies are probably lower. r²SCAN misplaces the f levels of Yb, so the transitions from or to them are unreliable.", "The lowest plasmon is taken as the first energy at which ε₁ rises through zero with an ε₂ under 2, or under 5 if that zero is sharp. The strongest peak of energy loss can lie far higher.", "The remaining notes are on the crystal's structure and ground state.", "r²SCAN binds trivalent Yb too weakly, by about 0.6 eV for each Yb atom beyond its usual error, and divalent YbCl₂ by 0.4, in our tests against measurement. It also puts Yb's filled 4f levels too high, which narrows the gap of a compound of divalent Yb or closes it.", "r²SCAN can give a metal moments that are too large, or that the real one lacks, and can choose the wrong order."], "caution": "The crystal's structure or ground state is in some doubt; see the notes after the results.", "structure": {"cell": {"a": 4.956, "b": 5.938, "c": 10.873, "beta": 114.53}, "sites": [["Yb", "2e", 0, 0.1738, 0.25], ["Cu", "2f", 0.5, 0.7785, 0.25], ["W", "4g", 0.2391, 0.3246, 0.9868], ["O", "4g", 0.1567, 0.4103, 0.61], ["O", "4g", 0.2169, 0.1326, 0.1084], ["O", "4g", 0.2767, 0.1421, 0.8623], ["O", "4g", 0.345, 0.3898, 0.4033]], "relaxed_in": "r²SCAN", "starting_structure": "a measured one from the Crystallography Open Database"}, "values": {"unscreened_plasma_energy_of_free_electrons_eV": 0.5, "least_unscreened_plasma_energy_over_polarisations_eV": 0.32, "polarisation_of_plasmon_and_onset": "in the direction in which the crystal conducts best", "lowest_plasmon_eV": 0.4, "interband_onset_eV": null, "width_of_clear_window_above_plasmon_eV": 0.16, "reflectance_percent": {"450 nm": 24, "550 nm": 22, "633 nm": 20, "650 nm": 20}, "permittivity_at_633_nm": {"ε1": 6.6, "ε2": 0.89}, "interband_ε2": {"0.5 eV": 0.26, "0.75 eV": 0.96, "1 eV": 0.28, "1.25 eV": 0.18, "1.5 eV": 0.26, "2 eV": 0.83, "3 eV": 4.1, "5 eV": 3.9}, "colour_CIELAB": {"L*": 54, "a*": -2, "b*": -2, "C*": 3}, "sunlight_absorbed_by_an_opaque_piece_percent": 81, "daylight_through_a_10_nm_film_percent": 77, "width_of_hyperbolic_range_eV": 0.0, "absorption_of_a_small_sphere_in_water_um2_per_um3": {"400 to 700 nm": 5.3, "700 to 1350 nm": 0.61}, "mean_interband_ε2_from_800_to_2500_nm": 0.45}, "ground_state": {"method": "r²SCAN", "program": "dft", "energy_above_hull_meV_per_atom": 0, "magnetic_order": "ferromagnetic", "kind_of_order_is_decided_in_this_method": false}, "notes_on_the_results": {"notes": ["The free electrons' plasma energy is 0.50 eV (0.7 along c, 0.5 perpendicular to the bc plane and 0.3 along b). The plasmon is given for light polarised in the direction in which the crystal conducts best. With the transitions between bands, the lowest plasmon lies at 0.40 eV, where that polarisation's ε₁ rises through zero and ε₂, with the free electrons' part, is 1.0.", "Up to 8 eV, the mean ε₂ of the transitions between bands has local peaks of 1.0 at 0.7 eV, 4.1 at 3.1 eV and 6.1 at 6.1 eV. For light polarised in the direction in which the crystal conducts best, the ε₂ of the transitions between bands is already over 1 at 0.3 eV, the lowest energy that is looked at, so no onset is given. But it falls under 1 higher up. Counting only energies below 5 eV, it stays there longest from 0.90 eV, and that stretch ends at 1.63 eV. It stays under 1 from the plasmon up to 0.56 eV, which is a clear window of 0.16 eV.", "At 633 nm, depending on the polarisation, the reflectance runs from 16 to 22%, a contrast of 6 points.", "Between 0.5 and 5 eV, a small sphere of it in water absorbs with its most prominent peak at 3.60 eV, where its cross-section for each volume is 17 μm² per μm³ and ε is 3.2 + 3.3i for the polarisation that absorbs most. The sphere's plasmon needs ε₁ near −3.5 and a small ε₂.", "From 0.35 eV to 0.40 eV, ε₁ is negative for one polarisation and positive for another. But to count as hyperbolic it has to be larger in size than ε₂ in both, and no such range is 0.05 eV wide. Within that stretch it comes nearest at 0.38 eV, where ε is −1.3 + 1.6i at 18° from c and 1.1 + 1.2i at 42° from a.", "The remaining notes are on the crystal's structure and ground state.", "The magnetic order is undecided, since the lowest states are too close to rank with confidence.", "The ground state's Fermi level lies about 0.2 eV below a gap of about 1.3 eV, with 2 holes between them for every 24 atoms.", "With an open 4f shell on Yb, the crystal may really have a gap: in our tests r²SCAN left none in NaYbS₂, to which HSE06 gave 2.2 eV."]}, "run_times": {"this_property": ["r²SCAN single point with independent-particle optics (24 atoms, 384 k-points, 123 empty bands, spin-polarised): 54 min on 32 vCPUs (AMD EPYC)."]}}